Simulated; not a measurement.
{"formula": "EuAuAs", "space_group": "P6_3/mmc", "property": "magnetic ground state among collinear orders", "method": {"name": "r²SCAN", "program": "dft", "known_error": "On compounds whose moments are Eu's in our tests, it told rightly whether a magnet has a net moment or is an antiferromagnet in 40 of 65, gave a net moment to 25 of the 51 antiferromagnets, and gave moments to all 6 that have no magnetic order. Its competing phases and elements may have used one too. Put on one zero, their energies agreed within 0.13 meV per atom in nine of ten, but about one magnetic run in fifty ended in another state."}, "notes": ["The moments are spins alone, and a site's is that within a sphere whose radius is about 0.4 of its atom's shortest bond.", "The values with spin–orbit coupling rest on a further run, with no atom moved and the spins started along c. All the others leave it out.", "The polarisation is averaged over about 0.1 eV.", "Eu's filled 4f levels lie too high, and can add states of one spin at the Fermi level, so the polarisation may be far too large.", "r²SCAN puts Eu's filled 4f levels too high, which narrows the gap of a compound of divalent Eu or closes it, and its volume can be 5% too small.", "r²SCAN can choose the wrong magnetic order in a metal."], "caution": "Some of these results are doubtful; see the notes after them.", "values": {"magnetic_order": "ferromagnetic", "kind_of_order_is_decided_in_this_method": true, "net_moment_μB_per_formula_unit": 6.99, "magnetisation_T": 1.15, "site_moments_μB": {"Eu": 6.87, "As": -0.04}, "spin_polarisation_at_fermi_level_percent": 84, "with_spin_orbit": {"sizes_of_spin_moments_μB": {"Eu": 6.82}, "net_spin_moment_μB_per_formula_unit": 6.94}, "without_it_on_the_same_k_points": {"sizes_of_spin_moments_μB": {"Eu": 6.87}, "net_spin_moment_μB_per_formula_unit": 6.98}, "list_of_orders": [{"order": "parallel spins", "energy_meV_per_magnetic_atom": 0}, {"order": "spins opposed in half of the Eu–Eu pairs at 4.12 Å and none at 4.46 Å", "energy_meV_per_magnetic_atom": 6.9}, {"order": "spins opposed in half of the Eu–Eu pairs at 4.12 Å and 1/3 at 4.46 Å", "energy_meV_per_magnetic_atom": 11.5}, {"order": "spins opposed in all of the Eu–Eu pairs at 4.12 Å and none at 4.46 Å", "energy_meV_per_magnetic_atom": 11.5}]}, "measured": ["The measured magnetic order is antiferromagnetic, down to 1.7 K, by magnetic susceptibility and heat capacity, on a single crystal (Malick et al., arXiv:2208.10405, 2022).", "A real order can be non-collinear, or repeat over a longer distance than any of the few arrangements that are calculated.", "Measured: saturation moment per atom 2.253 μB (in a saturating field, along c, 2 K, vibrating sample magnetometry).", "Measured: saturation moment per atom 2.533 μB (in a saturating field, along c, 1.7 K, magnetisation isotherm).", "Measured: saturation moment per atom 2.4 μB (in a saturating field, in the basal plane, 1.7 K, magnetisation isotherm).", "Measured: saturation moment per atom 2.273 μB (in a saturating field, in the basal plane, 2 K, vibrating sample magnetometry).", "Measured: saturation moment per atom 2.267 μB (in a saturating field, along c, 2 K, magnetisation isotherm)."], "structure": {"cell": {"a": 4.46, "c": 8.241}, "sites": [["Eu", "2a", 0, 0, 0], ["Au", "2c", "1/3", "2/3", 0.25], ["As", "2d", "1/3", "2/3", 0.75]], "relaxed_in": "r²SCAN", "starting_structure": "a calculated one from the Materials Project"}, "ground_state": {"method": "r²SCAN", "program": "dft", "energy_above_hull_meV_per_atom": 0}, "notes_on_the_results": {"notes": ["By their coarse meshes of k-points, the list's energies can be several meV off.", "This is the lowest state found from seven collinear starts. The list's distances and energies, per Eu, are from rougher runs with fewer k-points, on the structure relaxed from parallel spins. With the two compared states relaxed and with the full k-points, the best other state of short period lies 12.7 meV per Eu higher. An order that turns over less often, as with two layers up and two down, lies closer to parallel spins, at +7.1 meV per Eu with the full k-points, but isn't counted as the best other state. The list leaves out further states, from +12.1 up.", "Spin–orbit coupling takes the ground state's density of states at the Fermi level from 0.14 to 0.26 per eV per atom."]}}